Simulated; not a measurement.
{"formula": "Fe3Pt12Ga", "space_group": "P4/mmm", "property": "magnetic ground state among collinear orders", "method": {"name": "r²SCAN", "program": "dft", "known_error": "On metals of V to Ni other than oxides and halides in our tests, it told rightly whether a magnet has a net moment or is an antiferromagnet in 82 of 96, made strong magnets' net moments 14% too large on average, and gave moments to 13 of 22 that have no magnetic order. Its competing phases and elements may have used any of our builds. Put on one zero, their energies agreed within 0.13 meV per atom in nine of ten, but about one magnetic run in fifty ended in another state."}, "notes": ["The moments are spins alone, and a site's is that within a sphere whose radius is about 0.4 of its atom's shortest bond.", "A label such as Fe1 counts that element's sites, in the structure's order.", "The values with spin–orbit coupling rest on a further run, with no atom moved and the spins started along c. All the others leave it out.", "r²SCAN puts the magnetic metals Cr, Fe and Co too low in energy beside many of their compounds, so one that has been made can seem unstable, most of all where that element is among its competing phases.", "Plain r²SCAN's moments in the antiferromagnetic metals that we tested were about right where the measured ones are large, but 1 to 2 μB too high where those are about 2 μB or less. Plain r²SCAN also gives moments, small or large, to many metals that have no magnetic order."], "caution": "Some of these results are doubtful; see the notes after them.", "values": {"magnetic_order": "antiferromagnetic", "kind_of_order_is_decided_in_this_method": true, "net_moment_μB_per_formula_unit": 0.0, "site_moments_μB": {"Fe1": [3.61, -3.61], "Fe2": [3.62, -3.62], "Pt4": [0.17, -0.17, 0.0], "Pt5": [0.11, -0.11, 0.0]}, "with_spin_orbit": {"sizes_of_spin_moments_μB": {"Fe": 3.6, "Pt": {"from": 0.0, "to": 0.16}}}, "without_it_on_the_same_k_points": {"sizes_of_spin_moments_μB": {"Fe": 3.62, "Pt": {"from": 0.0, "to": 0.17}}}, "list_of_orders": [{"order": "spins opposed in all of the Fe1–Fe1 pairs at 3.90 Å, none of the Fe1–Fe2 pairs at 3.90 Å and all of the Fe2–Fe2 pairs at 7.75 Å", "energy_meV_per_magnetic_atom": -40}, {"order": "spins opposed in half of the Fe1–Fe1 pairs at 3.90 Å, none of the Fe1–Fe2 pairs at 3.90 Å and none of the Fe2–Fe2 pairs at 7.75 Å", "energy_meV_per_magnetic_atom": -40}, {"order": "the ground state's order (spins opposed in half of the Fe1–Fe1 pairs at 3.90 Å, none of the Fe1–Fe2 pairs at 3.90 Å and all of the Fe2–Fe2 pairs at 7.75 Å)", "energy_meV_per_magnetic_atom": -40}, {"order": "parallel spins", "energy_meV_per_magnetic_atom": 0}]}, "structure": {"cell": {"a": 3.884, "c": 15.621}, "sites": [["Fe", "1a", 0, 0, 0], ["Fe", "2g", 0, 0, 0.2501], ["Pt", "1c", 0.5, 0.5, 0], ["Pt", "1d", 0.5, 0.5, 0.5], ["Pt", "2h", 0.5, 0.5, 0.2492], ["Pt", "4i", 0, 0.5, 0.1245], ["Pt", "4i", 0, 0.5, 0.3731], ["Ga", "1b", 0, 0, 0.5]], "relaxed_in": "r²SCAN", "starting_structure": "a calculated one from the Alexandria database"}, "ground_state": {"method": "r²SCAN", "program": "dft", "energy_above_hull_meV_per_atom": 4}, "notes_on_the_results": {"notes": ["By their coarse meshes of k-points, the list's energies can be several meV off.", "Spins are opposed in half of the Fe1–Fe1 pairs at 3.88 Å and in half of the Fe2–Fe2 pairs at 3.88 Å. The spins form (101) layers 0.9 to 1.9 Å apart, three up and three down.", "This is the lowest state found from 15 collinear starts. The list's distances and energies, per Fe, are from rougher runs with fewer k-points, on the structure relaxed from parallel spins. With the two compared states relaxed and with the full k-points, this state lies 42 meV per Fe below parallel spins. The order that is lowest in the list has no final run to set against this one, so the pattern of the opposed spins is in doubt. The list leaves out further states, from −38 up.", "In its magnetic order, a distortion strains the crystal by up to 0.5%, which is averaged out in the structure that is given."]}}